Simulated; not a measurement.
{"formula": "Sc3MgN", "space_group": "Pm-3m", "property": "thermal expansion", "method": {"name": "the quasi-harmonic approximation to first order (Grüneisen's relation), by finite displacements in r²SCAN", "program": "The DFT code for the forces and stresses, with our own scripts for the phonons and their sums", "known_error": "In our test of r²SCAN on 24 metals, mostly elements, the mean coefficient near 300 K was typically 10% from the measured one, and nine in ten were within 27%."}, "notes": ["The phonons are frozen waves at one special wavevector, in a supercell of 20 atoms, with the crystal pulled and pushed by up to 0.8%.", "The modes and the stiffness are kept as at 0 K, so above 300 K a real crystal's coefficient usually rises further than these do.", "The full quasi-harmonic approximation, which lets the crystal soften as it swells and here, as a simplification, takes each frequency as a straight line in the strain, is no surer than the first order.", "In our test, a finer set of wavevectors typically moved the Grüneisen parameter of a group of modes by under 0.1, but by up to 0.4, and its mean frequency by up to 6%.", "The listed modes are at the volume of 0 K, and their Grüneisen parameters are for pressure from all sides. A single mode's is less sure than a group's, above all at a low frequency.", "Left out are defects, melting and other changes of phase, and any anharmonicity beyond the modes' shift with strain.", "A mean coefficient is over the directions, and at one temperature unless a range is named. The bulk moduli are Reuss's bound. Those at 0 and 300 K are the static lattice's at those temperatures' volumes, so they have only the softening that comes from swelling. The modes are grouped by frequency, and their Grüneisen parameters are weighted by heat capacity. Those, the thermal pressures and any compliances are at the volume of 0 K with zero-point motion, and the mean coefficient is the thermal pressure over three times the modulus there.", "Wavevectors q are in the reciprocal axes of the conventional cell."], "values": {"mean_linear_expansion_at_300_K_1e-6_per_K": 8.5, "mean_linear_expansion_by_temperature_1e-6_per_K": {"100 K": 3.4, "200 K": 7.1, "300 K": 8.5, "400 K": 9.0, "500 K": 9.3, "700 K": 9.5, "1000 K": 9.6, "1300 K": 9.7}, "mean_linear_expansion_from_300_to_1000_K_1e-6_per_K": 9.4, "fully_quasi_harmonic_expansion_at_300_K_1e-6_per_K": 8.7, "electrons_part_of_expansion_1e-6_per_K": -0.1, "mean_gruneisen_parameter_at_300_K": 1.19, "mean_frequency_by_third_of_the_modes_cm-1": {"lowest": 159, "middle": 235, "highest": 352}, "gruneisen_parameter_by_third_of_the_modes": {"lowest": 0.7, "middle": 1.3, "highest": 1.8}, "part_of_mean_expansion_by_third_of_the_modes_1e-6_per_K": {"lowest": 1.8, "middle": 3.0, "highest": 3.7}, "thermal_pressure_at_300_K_MPa_per_K": 2.4, "zero_point_swelling_percent_of_volume": 0.6, "volume_at_300_K_Å3_per_atom": 18.56, "density_at_300_K_g_per_cm3": 3.1, "static_bulk_modulus_GPa": 96, "bulk_modulus_at_0_K_GPa": 94, "bulk_modulus_at_300_K_GPa": 93, "heat_capacity_at_constant_pressure_at_300_K_J_per_K_mol_atoms": 22.6, "specific_heat_at_300_K_J_per_g_K": 0.654, "electrons_part_of_heat_capacity_J_per_K_mol_atoms": 0.5, "calculated_wavevectors": [{"at": "q = (1/2, 1/4, 0)", "modes_as_cm-1_and_gruneisen_parameter": [[134, 0.3], [151, 1.3], [159, 0.7], [168, 0.6], [184, 0.64], [221, 1.93], [224, 0.91], [231, 0.89], [250, 1.33], [250, 1.28], [257, 1.28], [284, 1.6], [376, 2.53], [403, 1.95], [440, 1.6]]}]}, "structure": {"cell": {"a": 4.512}, "sites": [["Sc", "3c", 0, 0.5, 0.5], ["Mg", "1a", 0, 0, 0], ["N", "1b", 0.5, 0.5, 0.5]], "relaxed_in": "r²SCAN", "starting_structure": "a calculated one, made by putting other elements into a structure from the Materials Project or the Crystallography Open Database and relaxing it with the learned potential PET-OMat"}, "ground_state": {"method": "r²SCAN", "program": "dft", "energy_above_hull_meV_per_atom": 0, "magnetic_order": "none"}, "notes_on_the_results": {"notes": ["The wavevectors were chosen by the learned potentials PET-OMAD and PET-MAD, which give 8.6 and 12.2 × 10⁻⁶/K for the mean coefficient at 300 K, on structures that the potentials relaxed and DFT didn't. In our tests such a set typically missed a denser one's mean coefficient by 1%, and one time in ten by 4%.", "No mode at these wavevectors has a negative Grüneisen parameter.", "In DFT the crystal has no imaginary mode at the wavevectors that were calculated for these numbers, near the volume that zero-point motion gives it. The electrons are smeared by 0.25 eV, which can hide an instability that comes from states near the Fermi level. The crystal is stable throughout the zone in the learned potentials PET-OMAD, PET-MAD and PET-OMat, on structures that the potentials relaxed and DFT didn't.", "A separate calculation of its harmonic spectrum, by frozen waves, found no imaginary mode at its own wavevectors."]}, "run_times": {"this_property": ["The learned potential PET-OMAD, relaxation, and quasi-harmonic phonons in supercells (5-atom unit cell): 47 s on 4 vCPUs (AMD EPYC).", "The learned potential PET-MAD, relaxation, and quasi-harmonic phonons in supercells (5-atom unit cell): 78 s on 4 vCPUs (AMD EPYC).", "The learned potential PET-OMat, relaxation, and quasi-harmonic phonons in supercells (5-atom unit cell): 47 s on 4 vCPUs (AMD EPYC).", "r²SCAN single point, 6 runs (5 atoms, 11×11×11 k-mesh): 8 to 10 s each on 4 vCPUs (Intel Xeon), summing to 54 s.", "r²SCAN single point, 6 runs (20 atoms, 84 k-points): 18 s to 1.7 min each on 16 vCPUs, summing to 4.6 min.", "Together these used 89 vCPU-minutes."]}}